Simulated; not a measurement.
{"formula": "TaB2", "space_group": "P6/mmm", "property": "barrier to an atom's migration", "of": {"atom": "B", "mechanism": "vacancy", "path": "the easiest"}, "method": {"name": "r²SCAN in a supercell, on paths from nudged elastic bands in the learned potential PET-MAD", "program": "The DFT code, with UPET 0.3.1 and ASE 3.30 for the paths"}, "notes": ["The barrier is the least energy, above the lowest form of one isolated vacancy, at which the hops that were found join into an endless path. The energy to make the vacancy, its binding to other defects, and zero-point motion are left out.", "The supercell has 54 atoms and repeats every 8.5 Å, with the crystal's lattice held. The vacancy is neutral, since the crystal is a metal.", "The potential's own values and the size corrections come from structures that the learned potential PET-MAD relaxed and DFT didn't. The potential was trained on r²SCAN.", "Each energy has its own size correction, for the strain between the defect and its periodic copies, which the potential finds in a cell of 324 atoms.", "Fixed settings of the search for hops, unless a run says otherwise: BFGS relaxes the defect's forms to 0.015 eV/Å or for 150 steps, whichever comes first. A band starts with 5 to 9 images between its ends, and has springs of 1 eV/Å² and the improved tangent. FIRE moves it to 0.3 eV/Å or for 25 steps, and then, with its top image climbing and looser limits for the others, to 0.04 eV/Å or for 80 steps. A band that passes a resting place is split there. A top image that hasn't settled is then moved on its own, by BFGS. A hop is given up if its ends relax to other places, if over 0.12 eV/Å is left on its top image, or if an atom jumps over 2.2 Å between images. In a larger cell BFGS relaxes each form and saddle to 0.01 eV/Å or for 110 steps, with a saddle kept from moving along its band. Any band still running 120 minutes into the search is stopped, and so is any relaxation at 180 minutes.", "Fixed settings of DFT's correction of a hop: it takes up to 10 quasi-Newton steps, which start from the potential's force constants and move no atom over 0.2 Å. They end once the next is predicted to change the energy by under 0.02 eV, or 0.06 after the last that is allowed, and that change is added. A saddle whose first forces reach 0.15 eV/Å (rms) is also tested by a step off it, if any step is left.", "The values leave out spin–orbit coupling."], "caution": "Some of these results are doubtful; see the notes after them.", "structure": {"cell": {"a": 3.09, "c": 3.306}, "sites": [["Ta", "1a", 0, 0, 0], ["B", "2d", "1/3", "2/3", 0.5]], "relaxed_in": "r²SCAN", "starting_structure": "a measured one from the Crystallography Open Database"}, "values": {"barrier_eV": 1.43, "path_crosses_the_crystal": "in the ab plane", "hops_calculated_in_DFT": [{"between": "two B sites", "length_Å": 1.78, "direction": "along ⟨1 −1 0⟩", "saddle_above_the_lowest_form_eV": 1.43}], "neighbours_of_the_moving_atom": {"at_the_limiting_saddle": "4 Ta at 2.26 Å and 4 B at 2.35 Å", "nearest_other_atom_there": "Ta at 3.13 Å", "nearest_Ta_there_had_they_not_moved": "2.26 Å", "nearest_Ta_when_it_is_on_its_lattice_site": "6 at 2.43 Å"}, "size_correction_in_the_barrier_eV": -0.01, "by_the_learned_potential_alone": {"barrier_eV": 1.54, "energies_along_the_limiting_hop_without_size_correction_eV": [0.0, 0.33, 1.13, 1.55, 1.17, 0.38, 0.0], "limiting_hop_bows_by_Å": 0.0}}, "ground_state": {"method": "r²SCAN", "program": "dft", "energy_above_hull_meV_per_atom": 65, "magnetic_order": "none"}, "notes_on_the_results": {"notes": ["On the potential's vacancy and saddle, r²SCAN found forces of 0.13 eV/Å (rms). Relaxing them in r²SCAN moved atoms by up to 0.03 Å. That took 1 step for the vacancy and 1 step for the saddle.", "No barrier is given for all three directions, since the search in the learned potential found no path in all three directions among the hops of up to 6.0 Å that it screened. It dropped 3 of those, for lying over about 5 eV halfway or for sliding to another resting place. Longer hops weren't tried.", "In the supercell the potential has 1.55 eV for the saddle that limits its own easiest path, and on the same structures, with no atom moved, a second potential, PET-OMat, has 1.32 eV.", "The search follows a limited number of forms and hops, and can miss a lower path. Of 5 candidate hops, 1 was followed to a saddle."]}, "run_times": {"this_property": ["The learned potential PET-MAD, relaxations and nudged elastic bands for a vacancy's hops (53 atoms, at least 1 path, minima and saddles relaxed again with 323 atoms): 48 s on 16 vCPUs (Intel Xeon).", "The learned potential PET-MAD, finite-difference Hessian to precondition DFT's steps, 2 runs (53 atoms): 36 to 38 s each on 4 vCPUs (Intel Xeon).", "r²SCAN single point, 5 runs (53 atoms, 5×5×5 k-mesh): 24 to 65 s each on 16 vCPUs (AMD EPYC), summing to 3.1 min.", "Together these used 67 vCPU-minutes."]}}